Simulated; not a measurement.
{"formula": "Ag2MnGeTe4", "space_group": "I-42m", "property": "relaxed structure and formation energy", "method": {"name": "r²SCAN+rVV10", "program": "dft", "known_error": "On compounds with a large volume per atom in our tests, it missed measured formation enthalpies by 0.06 eV per atom and volumes by 1.7% on average. Its competing phases and elements may have used any of our builds. Put on one zero, their energies agreed within 0.13 meV per atom in nine of ten, but about one magnetic run in fifty ended in another state."}, "notes": ["A learned potential took the relaxation's first steps, and DFT finished it. No distortion of lower symmetry was looked for, except any that an order of spins or orbitals brings, so the crystal may be unstable against one.", "The values with spin–orbit coupling rest on a further run, with no atom moved and the spins started along c. All the others leave it out.", "The hull is built from a list of measured and predicted phases of these elements, in the same method. Most of those were relaxed by a learned potential and then loosely by DFT, which in a few left the potential's cell as it was.", "In our tests the cohesive energies of 22 transition metals missed by 0.4 eV per atom on average, and a compound carries its elements' errors in proportion.", "Our list of phases has no other structure of this formula, so none was compared.", "The relaxed crystal is itself among the listed phases, one from the Materials Project.", "Its gap is called direct or indirect in the zone of the magnetic cell, which is twice as large as the crystal's primitive cell and folds its bands.", "Its band edges weren't searched for again with spin–orbit coupling, so its gap with that may be too wide. Its two gaps alone don't show whether spin–orbit coupling has inverted the bands.", "r²SCAN+rVV10 can choose the wrong magnetic order, or give one to a crystal that really has none."], "caution": "Some of these results are doubtful; see the notes after them.", "structure": {"cell": {"a": 6.229, "c": 12.689}, "sites": [["Ag", "4d", 0, 0.5, 0.25], ["Mn", "2a", 0, 0, 0], ["Ge", "2b", 0, 0, 0.5], ["Te", "8i", 0.241, 0.241, 0.3794]], "relaxed_in": "r²SCAN+rVV10", "before_relaxation": {"source": "a calculated one from the Materials Project", "space_group": "I-42m", "cell": {"a": 6.279, "c": 12.974}, "sites": [["Ag", "4d", 0, 0.5, 0.25], ["Mn", "2a", 0, 0, 0], ["Ge", "2b", 0, 0, 0.5], ["Te", "8i", 0.2448, 0.2448, 0.3803]]}}, "values": {"formation_energy_eV_per_atom": -0.163, "energy_above_hull_meV_per_atom": 39, "cohesive_energy_eV_per_atom": 3.15, "band_gap_eV": 0.3, "gap_is_direct": true, "least_direct_gap_eV": 0.3, "density_g_per_cm3": 5.76, "volume_Å3_per_atom": 30.77, "magnetic_order": "antiferromagnetic", "kind_of_order_is_decided_in_this_method": true, "net_moment_μB_per_formula_unit": 0.0, "formation_energy_with_spin_orbit_eV_per_atom": -0.157, "band_gap_with_spin_orbit_eV": 0.15, "dimensions_of_bonding": 3, "is_polar": false, "nearest_neighbours_Å": {"Ge–Te": 2.62, "Ag–Te": 2.75, "Mn–Te": 2.75}, "neighbours": {"Ag": "4 Te at 2.75 Å [AgTe₄ tetrahedron]", "Mn": "4 Te at 2.75 Å [MnTe₄ tetrahedron]", "Ge": "4 Te at 2.62 Å [GeTe₄ tetrahedron]", "Te": "1 Ge at 2.62 Å, 1 Mn at 2.75 Å and 2 Ag at 2.75 Å"}, "lowest_mixture_of_other_formulas": [{"formula": "Ag2Te", "space_group": "P2_1/c", "share_of_atoms": 0.375, "formation_energy_eV_per_atom": -0.081, "structure_is_from": "the Materials Project"}, {"formula": "MnTe2", "space_group": "P-3m1", "share_of_atoms": 0.375, "formation_energy_eV_per_atom": -0.41, "structure_is_by_analogy": true}, {"formula": "GeTe", "space_group": "R-3m", "share_of_atoms": 0.25, "formation_energy_eV_per_atom": -0.069, "structure_is_from": "Alexandria"}], "energy_above_that_mixture_meV_per_atom": 39}, "notes_on_the_results": {"notes": ["Through its 4 Te, Ag shares corners with 4 Ag (Ag–Te–Ag 107°), 4 Mn and 4 Ge. Through its 4 Te, Mn shares corners with 8 Ag and 4 Ge. Through its 4 Te, Ge shares corners with 8 Ag and 4 Mn.", "The formation energy is relative to fcc Ag, antiferromagnetic δ-Mn (lower in r²SCAN+rVV10 than its usual form), diamond Ge and trigonal Te.", "The MnTe₂ in the mixture lies 5 meV per atom below a measured form, which is in space group Pa-3 (COD 1011352).", "Calculated moments can open a gap as narrow as this crystal's in one that is really a metal, as r²SCAN's do in TaSe₂, though a real gap may also be wider."]}, "run_times": {"relaxation_and_ground_state": ["r²SCAN+rVV10 single point, 3 runs (8 atoms, spin-polarised): from 26 s (36 k-points) to 30 s (256 k-points, light settings) on 4 vCPUs, summing to 82 s.", "r²SCAN+rVV10 single point, 7 runs (spin-polarised): from 19 s (8 atoms, 392 k-points) to 63 s (16 atoms, 256 k-points) on 16 vCPUs (AMD EPYC), summing to 4.1 min.", "r²SCAN+rVV10 relaxation (8 atoms, 147 k-points, spin-polarised, 5 steps): 20 s on 16 vCPUs (AMD EPYC).", "r²SCAN+rVV10 single point with band energies, 3 runs (16 atoms, spin-polarised): from 22 s (30 k-points, bands at 11 k-points) to 2.4 min (256 k-points, bands at 97 k-points) on 16 vCPUs (AMD EPYC), summing to 3.8 min.", "r²SCAN+rVV10+SOC single point with band energies (16 atoms, 30 k-points, bands at 11 k-points): 5.3 min on 16 vCPUs (AMD EPYC).", "Together these used 3.7 vCPU-hours."]}}